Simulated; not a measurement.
{"formula": "ZrV3B4", "space_group": "Pmm2", "property": "optical response and colour of a metal", "method": {"name": "r²SCAN", "program": "dft", "known_error": "In our tests on 21 metals, its reflectance near 633 nm missed the measured one by 4 percentage points in the median, but by 19 to 28 in copper, TiN and AuAl₂, and in an earlier test by 38 in VN."}, "notes": ["The spectrum is that of independent particles, without local fields or spin–orbit coupling. The free electrons' damping isn't calculated, but taken as 0.1 eV. The transitions between bands are smeared by 0.1 eV, and their lifetimes, which would smooth peaks and dips, are left out.", "A reflectance is a flat surface's at normal incidence, and the colour is that of its mirror reflection in daylight. They and ε are means over polarisations. The film is free-standing and has that mean ε, and the sunlight is AM1.5G. The sphere is far smaller than the wavelength, and a value for a range is a mean over photon energy.", "The lowest plasmon is taken as the first energy at which ε₁ rises through zero with an ε₂ under 2, or under 5 if that zero is sharp. The strongest peak of energy loss can lie far higher. Over 8 eV ε₁ often grazes zero, so the plasmon can be many eV wide, and another zero could have counted. Its energy hasn't been tested against measurement."], "structure": {"cell": {"a": 3.025, "b": 3.132, "c": 8.566}, "sites": [["Zr", "1a", 0, 0, 0], ["V", "1b", 0, 0.5, 0.4957], ["V", "1c", 0.5, 0, 0.6901], ["V", "1d", 0.5, 0.5, 0.2289], ["B", "1a", 0, 0, 0.3011], ["B", "1b", 0, 0.5, 0.7681], ["B", "1c", 0.5, 0, 0.4184], ["B", "1d", 0.5, 0.5, 0.8714]], "relaxed_in": "r²SCAN", "starting_structure": "a guess, made by putting other elements into a structure that a learned potential had relaxed, and scaling its cell"}, "values": {"unscreened_plasma_energy_of_free_electrons_eV": 3.15, "least_unscreened_plasma_energy_over_polarisations_eV": 2.22, "polarisation_of_plasmon_and_onset": "along a", "lowest_plasmon_eV": 21.99, "interband_onset_eV": null, "reflectance_percent": {"450 nm": 50, "550 nm": 49, "633 nm": 52, "650 nm": 52}, "permittivity_at_633_nm": {"ε1": 3.7, "ε2": 21}, "interband_ε2": {"0.5 eV": 50, "0.75 eV": 43, "1 eV": 42, "1.25 eV": 34, "1.5 eV": 25, "2 eV": 20, "3 eV": 17, "5 eV": 11}, "colour_CIELAB": {"L*": 76, "a*": 1, "b*": 0, "C*": 1}, "sunlight_absorbed_by_an_opaque_piece_percent": 44, "daylight_through_a_10_nm_film_percent": 22, "width_of_hyperbolic_range_eV": 0.0, "absorption_of_a_small_sphere_in_water_um2_per_um3": {"400 to 700 nm": 12, "700 to 1350 nm": 4.8}, "mean_interband_ε2_from_800_to_2500_nm": 38}, "ground_state": {"method": "r²SCAN", "program": "dft", "energy_above_hull_meV_per_atom": 111, "magnetic_order": "none"}, "notes_on_the_results": {"notes": ["The free electrons' plasma energy is 3.15 eV (3.9 along a, 3.1 along b and 2.2 along c). The plasmon is given for light polarised along a, where the crystal conducts best. That polarisation's ε₁ first rises through zero at 1.55 eV, but with an ε₂ of 18 that is too damped to count as a plasmon. The lowest zero that is sharp, or has little loss, is the plasmon at 21.99 eV.", "For light polarised along a, the ε₂ of the transitions between bands is already over 1 at 0.3 eV, the lowest energy that is looked at, so no onset is given. A clear window, in which it stays under 1 just above the plasmon, is looked for only where the plasmon lies under 5 eV.", "At 633 nm, depending on the polarisation, it reflects 49% along a, 53% along b and 53% along c, a contrast of 5 points by the unrounded values.", "The absorption of a small sphere of it in water has no strong, clear peak between 0.5 and 5 eV, but rises to 47 μm² per μm³ by 5 eV. The sphere's plasmon needs ε₁ near −3.5 and a small ε₂.", "From 0.3 eV, the lowest energy that is looked at, to 1.54 eV, ε₁ is negative for one polarisation and positive for another, and that is the widest of several such stretches. But to count as hyperbolic it has to be larger in size than ε₂ in both, and no such range is 0.05 eV wide. Within that stretch it comes nearest at 0.58 eV, where ε is −22 + 52i along a, 7.2 + 52i along b and 20 + 49i along c."]}, "run_times": {"this_property": ["r²SCAN single point with independent-particle optics (8 atoms, 726 k-points, 363-point k-mesh for the optics, 80 bands, k·p interpolation between the k-points): 78 s on 4 vCPUs (AMD EPYC)."]}}